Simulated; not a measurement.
{"material": "amorphous Si₅₆Mg₄₄ oxynitride with 21% N", "nominal_atomic_percent": {"Mg": 18.24, "N": 12.29, "O": 46.24, "Si": 23.22}, "how_its_cells_were_made": "The learned potential PET-MAD-S 1.6 cooled 6 melts of about 98 atoms (starting temperature 3700 to 4000 K) at 81 to 88 K/ps, with its pressure corrected to DFT's, to 45% of their starting temperature, and then to 300 K in a few ps. VASP, in r²SCAN+rVV10 without spin, then relaxed each glass's atoms and volume at 0 K. Springs kept the hot anions from pairing. So fast a quench leaves more disorder than a real glass has, and the composition may really crystallise or unmix.", "cell": "Number 5 of 6. One cell's values scatter about the glass's.", "atoms_in_the_cell": {"Mg": 18, "N": 12, "O": 46, "Si": 23}, "structure": {"method": "A learned potential's quench, last relaxed in r²SCAN+rVV10 by our DFT code.", "cubic_cell_side_angstrom": 10.656, "positions_angstrom": {"Mg": [[5.58, 8.46, 1.37], [3.04, 4.77, 5.49], [6.46, 1.16, 10.05], [8.32, 4.1, 9.61], [2.18, 1.5, 4.66], [5.46, 2.0, 4.67], [8.27, 9.91, 5.49], [1.23, 8.79, 1.25], [1.47, 4.64, 9.37], [1.74, 6.35, 2.54], [6.97, 6.08, 0.57], [0.33, 3.95, 6.44], [10.29, 9.17, 7.48], [4.37, 3.7, 0.17], [4.83, 5.67, 2.84], [9.8, 4.67, 0.95], [2.38, 9.18, 6.5], [4.99, 0.08, 6.78]], "N": [[3.74, 2.94, 4.41], [7.78, 2.22, 8.65], [0.64, 6.5, 9.23], [7.4, 8.21, 0.48], [5.03, 10.3, 8.94], [2.18, 10.43, 2.11], [4.36, 8.67, 6.82], [9.23, 8.33, 8.97], [8.18, 0.78, 4.06], [6.27, 8.17, 4.82], [6.29, 9.93, 2.56], [10.31, 3.7, 9.95]], "O": [[3.3, 2.36, 1.51], [2.84, 0.5, 10.3], [1.13, 4.66, 4.8], [4.05, 8.79, 3.31], [1.15, 7.82, 6.86], [4.81, 2.16, 9.74], [8.55, 8.05, 3.07], [3.06, 4.86, 2.56], [1.51, 8.15, 3.21], [6.37, 4.02, 7.1], [5.47, 3.89, 1.78], [1.21, 2.15, 6.26], [8.91, 5.99, 10.49], [4.17, 6.35, 4.86], [10.12, 8.02, 0.84], [3.25, 5.12, 10.13], [10.04, 0.9, 9.42], [7.91, 6.09, 7.52], [6.46, 8.18, 8.63], [0.86, 1.7, 0.72], [1.46, 2.75, 3.14], [6.21, 1.56, 6.45], [2.32, 7.24, 0.84], [1.48, 2.29, 8.84], [7.09, 3.13, 3.68], [10.19, 5.81, 6.67], [3.37, 1.18, 7.63], [1.84, 5.08, 7.33], [8.92, 0.07, 7.16], [7.09, 1.62, 1.52], [5.04, 0.09, 4.83], [9.71, 3.19, 3.85], [4.86, 6.66, 0.94], [2.29, 10.2, 4.83], [8.84, 10.23, 1.68], [6.46, 5.12, 9.45], [7.95, 4.07, 1.15], [3.92, 7.74, 9.43], [1.22, 10.44, 7.53], [6.64, 6.37, 2.71], [7.71, 10.42, 9.52], [9.07, 8.23, 6.11], [0.25, 5.07, 2.4], [5.35, 6.31, 7.09], [8.14, 6.15, 4.91], [8.46, 2.83, 6.02]], "Si": [[5.0, 7.36, 5.87], [7.19, 2.63, 7.12], [0.43, 3.96, 3.54], [7.71, 8.73, 9.53], [6.47, 5.45, 7.87], [1.7, 1.31, 7.55], [8.69, 8.6, 1.52], [0.23, 2.17, 9.96], [0.87, 6.43, 7.57], [5.43, 9.49, 3.92], [7.62, 0.3, 2.51], [8.67, 0.75, 8.58], [8.82, 6.66, 6.31], [2.49, 9.42, 3.41], [7.4, 7.17, 3.86], [6.91, 3.22, 2.02], [3.07, 3.28, 2.91], [8.42, 2.4, 4.44], [4.89, 8.67, 8.49], [9.92, 7.15, 9.92], [3.53, 6.66, 10.61], [2.3, 1.05, 1.09], [3.96, 0.89, 9.21]]}}, "density": {"method": "The volume that VASP's r²SCAN+rVV10 gave after the learned potential's quench.", "known_error": "It was 4% from the measured density (root mean square) in 45 oxide glasses and dense films.", "g_per_cm3": 2.73}, "thermal_conductivity": {"method": "Calculated by the harmonic theory of Allen and Feldman, in r²SCAN+rVV10 without spin, by our plane-wave PAW DFT code. That relaxed the cell's atoms again at its volume, to 0.003 eV/Å, and found its force constants by perturbation theory, at 500 eV and Γ. They were interpolated to 4×4×4 wavevectors, with the long-ranged forces of the Born charges. A mode's diffusivity sums its couplings to the others by the heat flux, and we gave that sum's delta function a Gaussian's standard deviation of 1.5 meV, which is four spacings of the lower half of the modes. The modes have Bose–Einstein statistics, and the structure is frozen at every temperature. Anharmonicity, the long free paths of sound waves, any electrons' heat and a film's interfaces are left out.", "known_error": "It usually reads low, and it failed its check on films. For about 55 bulk oxide glasses at room temperature, it gave a median 0.8 of the measured value, and 0.65 to 1.1 for eight in ten. About a quarter of those were measured as diffusivities, which we multiplied by our own heat capacities. For 19 oxide and nitride films the median was 0.8 too, but that range was 0.5 to 1.6, and it predicted the changes between one laboratory's films no better than assuming none. In–Zn and In–Ga–Zn oxides read 0.45 to 0.75, and no oxide of Hf or Zr could be checked. Other temperatures are nearly unchecked, and the cold values can be much lower still, as Si₃N₄'s was at 100 K.", "at_300_k_w_per_m_k": 1.1, "along_x_y_and_z_at_300_k_w_per_m_k": [1.0, 1.2, 1.09], "by_temperature_w_per_m_k": {"100 K": 0.489, "150 K": 0.727, "200 K": 0.895, "250 K": 1.01, "300 K": 1.1, "400 K": 1.21, "500 K": 1.27, "600 K": 1.31}}, "dielectric_response": {"method": "Perturbation theory in r²SCAN+rVV10 by our DFT code, on a shifted 2×2×2 mesh, with the ions' part from the harmonic modes at Γ. One soft mode can dominate that part in a cell.", "known_error": "These weren't themselves checked against measurements. In 356 oxide cells both constants were a median 2% above those of a method in VASP, whose static constant erred by about 25% against measured oxides. That one was 1.6 to 1.8 times too high for five of nine films with much La or Zr, and only 0.4 to 0.6 of the four highest measured constants, those of Nb₂O₅, SrTa₂O₆, LaLuO₃ and a bismuth borate.", "electronic_dielectric_constant": 2.79, "static_dielectric_constant": 7.92, "mean_born_charges_e": {"Mg": 2.03, "N": -2.06, "O": -1.79, "Si": 3.07}}, "run_times": ["r²SCAN+rVV10 relaxation, perturbation theory with a field and Allen–Feldman sums in our DFT code (99 atoms): 357 s on 16 vCPUs (AMD EPYC)."]}